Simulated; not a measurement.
{"formula": "La2Rh4Bi3", "space_group": "Cmce", "property": "orbital make-up of the electronic states", "method": {"name": "r²SCAN, with Löwdin's projections of the states", "program": "our DFT code", "known_error": "In our tests on 61 crystals, our DFT code and VASP agreed within 0.05 eV on a centre and 1 point on a share nine times in ten, but another choice of orbitals often changes a share by 10 to 60% of itself, and typically moves a centre by 0.1 eV, or by 0.3 for an early metal's d and 0.7 for a metal's p."}, "notes": ["Our DFT code projects the states on free atoms' orbitals, made orthogonal by Löwdin's method, and our own script averages over energy, so counts and shares are approximate.", "A shell's centre is the mean energy of the middle 80% of its filled states, over all its element's atoms, and its marks are the means around their 10% and 90% points. Its count includes its share of the bonds, so a formally empty shell has one too.", "Energies are from the Fermi level, and states are counted down to −12 eV, or −17 for La 5d, Bi 6s and Bi 6p. A shell may have gaps between its marks, so its centre is a mean and needn't be a level. Weight in a distant band can pull a mark far out, and the centre too.", "Densities of states are of both spins, and are converged to about 5%, except beside narrow peaks and in dips. Those at the Fermi level are averaged over about 0.1 eV, so beside a steep edge they take in its tail.", "The rest of the states lies in shells that aren't named, such as most elements' outer s, or in no orbital, as between the atoms. Most metals' empty p shells aren't projected on, so their neighbours' counts and shares take in part of that weight.", "The d shell of La is wide enough to take in part of the neighbours' states, so its weight in the filled states and at the Fermi level can be too high.", "The f shell of La is empty in the free atom, so its count is mixed in from other states, and its weight in the filled states and at the Fermi level depends much on the projection.", "These states are calculated without spin–orbit coupling, which would split Bi 6p."], "structure": {"cell": {"a": 6.388, "b": 16.88, "c": 7.358}, "sites": [["La", "8f", 0, 0.1016, 0.4257], ["Rh", "8e", 0.25, 0.4243, 0.25], ["Rh", "8f", 0, 0.1657, 0.018], ["Bi", "4a", 0, 0, 0], ["Bi", "8e", 0.25, 0.2599, 0.25]], "relaxed_in": "r²SCAN", "starting_structure": "a calculated one from the Alexandria database"}, "values": {"filled_shells": {"La 5d": {"electrons_per_atom": 2.1, "centre_eV": -2.75, "lower_mark_eV": -6.8, "upper_mark_eV": -0.6}, "La 4f": {"electrons_per_atom": 0.2, "centre_eV": -1.95, "lower_mark_eV": -3.9, "upper_mark_eV": -0.5}, "Rh 4d": {"electrons_per_atom": 8.5, "centre_eV": -2.39, "lower_mark_eV": -4.2, "upper_mark_eV": -1.1}, "Bi 6s": {"electrons_per_atom": 1.6, "centre_eV": -11.67, "lower_mark_eV": -12.7, "upper_mark_eV": -6.8}, "Bi 6p": {"electrons_per_atom": 3.2, "centre_eV": -3.75, "lower_mark_eV": -5.5, "upper_mark_eV": -1.0}}, "states_at_the_fermi_level_per_eV_per_atom": 0.62, "mean_states_per_eV_per_atom_in_ranges_from_the_fermi_level": {"−1.5 to 0 eV": 0.66, "−0.3 to 0 eV": 0.45, "0 to 0.3 eV": 0.57, "0 to 1.5 eV": 0.62}, "shares_at_the_fermi_level_percent": {"Rh 4d": 48, "Bi 6p": 21, "La 5d": 18, "La 4f": 3, "Bi 6s": 2, "the rest": 8}, "states_at_the_fermi_level_per_eV_per_atom_of_its_element": {"La 5d": 0.49, "La 4f": 0.071, "Rh 4d": 0.68, "Bi 6s": 0.045, "Bi 6p": 0.39}}, "ground_state": {"method": "r²SCAN", "program": "our DFT code", "energy_above_hull_meV_per_atom": 43, "magnetic_order": "none"}, "notes_on_the_results": {"notes": ["Within 1.5 eV of the Fermi level the density of states, per eV and atom and averaged over about 0.1 eV, is highest (1.44) at the lower end of that range. Within 1.5 eV of the Fermi level it is lowest (0.32) at +0.50 eV."]}, "run_times": {"this_property": ["Our DFT code, r²SCAN single point with density of states (18 atoms, 180 k-points, 1,089-point k-mesh for the density of states): 2.2 min on 16 vCPUs (Intel Xeon)."]}}